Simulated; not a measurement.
{"formula": "HoPdBi", "space_group": "F-43m", "property": "Bader charges", "method": {"name": "r²SCAN, with Bader's analysis of the density", "program": "our DFT code", "known_error": "In our tests on ten compounds of lanthanides with 4f in the core, our DFT code's charge on the lanthanide was 0.03 to 0.08 e higher than VASP's, and no other element's differed by more."}, "notes": ["A Bader charge is not an oxidation state: in a salt it's usually smaller, and in an alloy it also counts how the atoms share the space.", "Our own script averages the atoms' charges, and gives any maximum of the density on a bond between two like atoms of a non-metal or metalloid to those atoms.", "Electrons between the atoms, as in an electride, count as an atom's unless the density has a maximum there.", "The values leave out spin–orbit coupling.", "The remaining notes are on the crystal's structure and ground state.", "Ho is calculated as trivalent, with its 4f electrons held in the core, so their moment and levels are left out. Its PAW file is pslibrary's, regenerated with an added f projector that was set by agreement with VASP.", "The ground state's values with spin–orbit coupling are our DFT code's without it, plus the changes that VASP finds in r²SCAN, since our DFT code can't add it with our PAW files that hold 4f electrons in the core."], "caution": "The crystal's structure or ground state is in some doubt; see the notes after the results.", "values": {"mean_charges_e": {"Ho": 1.63, "Pd": -1.07, "Bi": -0.57}, "mean_basin_volumes_Å3": {"Ho": 17.4, "Pd": 23.4, "Bi": 32.7}}, "structure": {"cell": {"a": 6.65}, "sites": [["Ho", "4a", 0, 0, 0], ["Pd", "4c", 0.25, 0.25, 0.25], ["Bi", "4b", 0.5, 0.5, 0.5]], "relaxed_in": "r²SCAN", "starting_structure": "a calculated one from the Materials Project"}, "ground_state": {"method": "r²SCAN", "program": "our DFT code", "energy_above_hull_meV_per_atom": 0, "magnetic_order_without_4f_moments": "none"}, "notes_on_the_results": {"notes": ["The remaining notes are on the crystal's structure and ground state.", "The ground state's bands, in r²SCAN, touch or overlap only slightly, and that functional can close a real gap."]}, "run_times": {"this_property": ["Our DFT code, r²SCAN single point with Bader charges (3 atoms, 14×14×14 k-mesh): 14 s on 4 vCPUs (AMD EPYC)."]}}